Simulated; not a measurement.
{"formula": "Ca2Bi10O17", "space_group": "Cm", "property": "effective masses", "method": {"name": "r²SCAN+rVV10 without spin–orbit coupling or phonons, as the bare bands' conductivity masses, averaged over each edge's carriers at 300 K", "program": "The DFT code and BoltzTraP2 26.3.1", "known_error": "We have no test on bands as narrow as its holes', whose masses depend strongly on the functional, and whose real carriers often hop as small polarons, while in our tests the electrons' masses of 12 semiconductors were 8% off HSE06's."}, "notes": ["A carrier's mass is the harmonic mean over directions.", "The distance to the next band is the least at one k-point, among the states within 0.1 eV of the edge.", "A density-of-states mass gives the effective density of states at 300 K, and can lie under the conductivity mass where a band isn't parabolic.", "Spin–orbit coupling on its heavy atoms can change the masses markedly.", "Values are capped at 50 mₑ. A heavier mass is only rough, and the interpolation's noise can make it far too light.", "Coordinates of k are in the reciprocal axes of the conventional cell.", "The remaining notes are on the crystal's structure and ground state.", "Without spin–orbit coupling, a wide gap in r²SCAN+rVV10 of an oxide of Bi is typically within about 10% of the measured edge of absorption.", "With spin–orbit coupling a gap in r²SCAN+rVV10 is usually too narrow, so it needn't be nearer the real one than the gap without."], "caution": "Some of these results are doubtful; see the notes after them.", "structure": {"cell": {"a": 13.842, "b": 7.712, "c": 9.549, "beta": 90.42}, "sites": [["Ca", "2a", 0.0041, 0, -0.0034], ["Ca", "2a", 0.5, 0, 0], ["Bi", "2a", 0.1682, 0, 0.6931], ["Bi", "2a", 0.3143, 0, 0.3411], ["Bi", "2a", 0.6632, 0, 0.7004], ["Bi", "2a", 0.8454, 0, 0.335], ["Bi", "4b", 0.0705, 0.2684, 0.3303], ["Bi", "4b", 0.2611, 0.2458, 0.0017], ["Bi", "4b", 0.4098, 0.2339, 0.6884], ["O", "2a", 0.0165, 0, 0.7522], ["O", "2a", 0.0976, 0, 0.3652], ["O", "2a", 0.1895, 0, 0.9141], ["O", "2a", 0.3376, 0, 0.6064], ["O", "2a", 0.3334, 0, 0.1197], ["O", "2a", 0.5052, 0, 0.7373], ["O", "2a", 0.6654, 0, 0.9162], ["O", "2a", 0.6946, 0, 0.32], ["O", "2a", 0.8587, 0, 0.1226], ["O", "4b", 0.0655, 0.2503, 0.1202], ["O", "4b", 0.2453, 0.2635, 0.7422], ["O", "4b", 0.404, 0.2351, 0.908], ["O", "4b", 0.4085, 0.215, 0.3521]], "relaxed_in": "r²SCAN+rVV10", "starting_structure": "a calculated one from the Alexandria database"}, "values": {"electron_mass_mₑ": 1.5, "electron_masses_by_direction_mₑ": {"along b": 1.2, "at 19° from a": 1.5, "at 19° from the normal to the ab plane": 2.2}, "electron_density_of_states_mass_mₑ": 1.3, "effective_density_of_conduction_states_at_300_K_per_cm3": 3.8e+19, "conduction_bottom_at": "Γ", "distance_to_the_next_conduction_band_eV": 0.05, "hole_mass_mₑ": 7.1, "hole_masses_by_direction_mₑ": {"along a": 3.4, "along b": 8.6, "along c": "over 50"}, "hole_density_of_states_mass_mₑ": 10, "effective_density_of_valence_states_at_300_K_per_cm3": 8.3e+20, "valence_top_at": "near k = (0.01, 0.22, 0.5)", "distance_to_the_next_valence_band_eV": 0.0}, "ground_state": {"method": "r²SCAN+rVV10", "program": "dft", "energy_above_hull_meV_per_atom": 106, "magnetic_order": "none"}, "notes_on_the_results": {"notes": ["Holes, whose edge lies at a point near k = (0.01, 0.22, 0.5): 3.38 mₑ along a, 8.60 along b and over 76 along c, with a harmonic mean of 7.06. Their density-of-states mass, with all bands and valleys, is 10.3 mₑ. At the edge's own wavevector, the next band lies 0.19 eV lower. Among the states within 0.1 eV of the edge, that vertical distance falls to zero.", "HSE06 puts the valence top near k = (0, 0.33, 0), so the holes' masses may differ from these.", "The remaining notes are on the crystal's structure and ground state.", "The crystal's relaxation moved far from the starting structure.", "Another structure of this formula, one from the Materials Project in space group Cm too but with its atoms arranged differently, lies 14 meV per atom below the crystal.", "The ground state's band edges weren't searched for again with spin–orbit coupling, so its gap with that may be too wide."]}, "run_times": {"this_property": ["r²SCAN+rVV10 single point with band energies, 5 runs (29 atoms, 18 k-points): from 24 s (bands at 37 k-points) to 2.7 min (bands at 320 k-points) on 16 vCPUs (AMD EPYC), summing to 8.2 min.", "r²SCAN+rVV10 single point with band energies (29 atoms, 18 k-points, bands at 1 k-point): 29 s on 4 vCPUs (AMD EPYC).", "BoltzTraP2, band interpolation and Boltzmann transport (29 atoms, 9 bands, 442 irreducible k-points): 4 s on 4 vCPUs (AMD EPYC).", "Together these used 2.2 vCPU-hours."]}}